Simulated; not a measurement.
{"fragment": "SiCl2OC(CH3)(CHC(CH3)(O))", "formula": "SiC5H7O2Cl2", "face": "CoSi(100)", "about": "Part of a network of reactions for the thermal atomic layer deposition of CoSi on itself. The slab was cut from the crystal at rev-vdW-DF2's lattice (a = 4.419 Å), and is 7.5 Å thick, with its lowest 50% of atoms held and Co and Si outermost. In rev-vdW-DF2 it had the lowest surface energy, by only 1 to 3%, of 29 endings of 6 low-index faces that aren't polar, each in its smallest cell, at chemical potentials midway between those of the film's equilibria with its two neighbouring solids. In rev-vdW-DF2's tests of this slab with Cl, CO and an adatom, a finer k-mesh than the energies' moved an energy of adsorption by up to 0.008 eV (0.5%), a wider cell (where the site was the same) by 0.005 eV (0.3%), and more held layers by 0.01 eV (0.7%), where the percentages are of those energies' mean size. The clean slab has no moment in rev-vdW-DF2, but r²SCAN+rVV10 has a magnetic state that is 20 meV an atom lower, which isn't used.", "method": "Plane-wave PAW DFT. rev-vdW-DF2 made the structures and vibrations, from starts that learned potentials proposed, and r²SCAN+rVV10, optB88-vdW and RPBE are single points on those structures. optB88-vdW is close kin to rev-vdW-DF2, so their agreement shows little, and RPBE has no dispersion, so it binds large fragments too weakly. A star marks what is adsorbed. Each fragment is alone in its cell on a clean face, where a film that grows is crowded and rough. Energies are electronic, with no zero-point energy unless they say so. The slab is Co64Si64, with its lowest 64 atoms held, in a cell of 1.56 nm² by 25 Å, with a dipole correction. Its k-mesh is 2×2 shifted for structures and 2×2 shifted for energies, which are extrapolated from a Gaussian smearing of 0.2 eV. Each energy had a search for lower electronic states. rev-vdW-DF2's also tested for a magnet, and the other methods have spin only where it found one. Free molecules and solids were relaxed in rev-vdW-DF2 too, in cells and meshes of their own, and each method has one cutoff for them and the slab. Atoms count as bonded within 1.22 times the sum of their covalent radii plus 0.1 Å, and hollows of different stacking aren't told apart. Wavenumbers are with the slab held still, so by the reduced mass the stretch of a bond to one of its atoms is too low, by up to about half where that atom is much the lighter.", "search": "The learned potential PET-MAD relaxed 112 starts, which were made by docking it at random sites. It then tried 96 changes to the lowest. Another learned potential relaxed 144 more starts. DFT relaxed 4 of the proposed structures.", "known_errors": ["Against 9 binding energies of H, O and small molecules on Ru, Rh and Ir, derived from measurements, the mean absolute error was 0.33 eV (29% of the mean size) in rev-vdW-DF2, 0.49 (43%) in r²SCAN+rVV10, 0.33 (29%) in optB88-vdW and 0.29 (25%) in RPBE. In rev-vdW-DF2, all of them were too strong. RPBE's error is mostly that of NH₃ and two alkanes, which it binds too weakly or not at all. In rev-vdW-DF2, 7 differences between them of over 0.2 eV (0.61 on average) were 25% off, and 100% had the right sign. So rev-vdW-DF2 missed our pass mark (0.2 eV and 25%, with differences under 50% off and 85% right in sign). Trends between faces are barely tested. No measured case had a halogen, a precursor or a large ligand, or was on Mo or a compound.", "A random 75 early fragments were searched again, about three times as hard and from another seed. In rev-vdW-DF2 that found a state over 0.1 eV lower (3% of a mean formation energy) in 6 of them, by at most 0.8 eV. The larger ones among them had had about 50 to 65 starts on PET-MAD, where later ones have 112."], "first_starts_that_became_something_else_on_PET-MAD": {"SiClOC(CH3)(CHC(CH3)(O))* + Cl*": 9, "cyclo[C(CH3)CHC(CH3)OSiCl2O]*": 7, "cyclo[C(CH3)CHC(CH3)OSiClO]* + Cl*": 4, "CH3CCHC(CH3)O* + SiCl2O*": 1, "others": 2}, "formation_energy_eV": {"reaction": "5 CH4(g) + 2 H2O(g) + SiH4(g) + 2 HCl(g) → SiCl2OC(CH3)(CHC(CH3)(O))* + 11.5 H2(g)", "rev-vdW-DF2": 0.35, "r²SCAN+rVV10": 0.66, "optB88-vdW": 0.11, "RPBE": 3.6, "range": "3.49 eV, 296% of their mean size (0.55 eV without RPBE)", "signs": "agree"}, "in_rev-vdW-DF2": {"bonded": "C to 1 Co (×2); O to 1 Si; Si to 1 Co", "bonds_to_the_slab_Å": {"C5–Co(s)": [2.1], "O6–Si(s)": [1.71], "C7–Co(s)": [2.1], "Si15–Co(s)": [2.21]}, "own_bonds_Å": {"C1–C5": 1.51, "C5–O6": 1.41, "C5–C7": 1.45, "C7–C9": 1.41, "C9–C10": 1.49, "C9–O14": 1.32, "O14–Si15": 1.76, "Si15–Cl16": 2.1, "Si15–Cl17": 2.1}, "bader_charge_e": -0.9, "bader_charges_e": {"C1": 0.03, "C5": 0.38, "O6": -1.3, "C7": -0.1, "C9": 0.66, "C10": 0.01, "O14": -1.34, "Si15": 2.02, "Cl16": -0.75, "Cl17": -0.75}, "work_function_eV": {"clean": 4.79, "with_it": 4.86}, "d_band_centre_of_the_bonded_atoms_when_clean_eV": -1.05, "largest_move_of_a_slab_atom_Å": 0.24, "poses_and_their_eV_above_it_on_the_structures_mesh": [["C to 1 Co (×2); O to 1 Si; Si to 1 Co", 0.0], ["C to 1 Co (×2); O to 1 Si; Si to 1 Co", 0.02], ["O to 1 Si; C to 1 Co (×2); Si to 2 Co and 3 Si; Cl to 1 Co (×2)", 0.31], ["C to 1 Co and 1 Si; O to 1 Si; C to 1 Co; Si to 1 Co and 1 Si; Cl to 1 Co", 0.32]], "structure_Å": "C1 0.00 0.00 2.53; H2 -0.45 -0.85 1.98; H3 0.25 -0.38 3.54; H4 -0.73 0.81 2.61; C5 1.29 0.43 1.87; O6 2.18 -0.66 1.77; C7 1.92 1.69 2.18; H8 3.01 1.66 2.30; C9 1.33 2.92 2.56; C10 2.19 4.05 3.00; H11 1.85 5.01 2.57; H12 2.10 4.16 4.09; H13 3.24 3.88 2.74; O14 0.02 3.06 2.66; Si15 -1.19 4.25 2.19; Cl16 -0.70 5.95 3.33; Cl17 -2.77 3.37 3.25; Co(s) 1.51 1.57 0.12; Si(s) 2.70 -0.72 0.14; Co(s) -1.47 4.55 0.02"}, "run_times": ["a search for a fragment's poses with the learned potential PET-MAD (145 atoms): 1,549 s on 16 vCPUs (AMD EPYC).", "relaxations with a learned potential, and not DFT (145 atoms): 33 s on one shared H100.", "rev-vdW-DF2 relaxation of a slab, 5 runs (128 to 145 atoms): 64 to 259 s each on 16 vCPUs (AMD EPYC).", "rev-vdW-DF2 single point on a slab, with a search for lower electronic states, 3 runs (128 to 145 atoms): 55 to 2,434 s each on 16 vCPUs (AMD EPYC).", "r²SCAN+rVV10 single point on a slab, with a search for lower electronic states, 2 runs (128 to 145 atoms): 196 to 354 s each on 16 vCPUs (AMD EPYC).", "optB88-vdW single point on a slab, with a search for lower electronic states, 2 runs (128 to 145 atoms): 63 to 111 s each on 16 vCPUs (AMD EPYC).", "RPBE single point on a slab, with a search for lower electronic states, 2 runs (128 to 145 atoms): 44 to 67 s each on 16 vCPUs (AMD EPYC).", "rev-vdW-DF2 force constants of an adsorbate by finite differences in the DFT code, 3 runs (145 atoms): 1,317 to 1,558 s each on 16 vCPUs (AMD EPYC)."]}